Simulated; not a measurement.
{"formula": "K2PbBe2F8", "space_group": "R-3m", "property": "large polarons", "method": {"name": "r²SCAN, by Fröhlich's model and Feynman's solution of it, from the band masses, the Born charges and the vibrations at Γ", "program": "dft", "known_error": "In our tests on six simple semiconductors and halides, the electrons' coupling lay within 20% of the value that follows from measurements in five (listed by Devreese, arXiv:cond-mat/0004497) and was half of it in CuCl (whose measured phonon we took from memory), and holes, edges of d or f bands and compounds of Pb, Bi or Po weren't tested."}, "notes": ["The values leave out spin–orbit coupling.", "The remaining notes are on the crystal's structure and ground state.", "Without spin–orbit coupling, the gap in r²SCAN of a halide of Tl or Pb is typically about 10% too narrow.", "With spin–orbit coupling a gap in r²SCAN is usually too narrow, so it needn't be nearer the real one than the gap without."], "caution": "Some of these results are doubtful; see the notes after them.", "values": {"electron_frohlich_coupling": null, "electron_polaron_binding_meV": null, "electron_polaron_mass_m_e": null, "hole_frohlich_coupling": null, "hole_polaron_binding_meV": null, "hole_polaron_mass_m_e": null, "mean_longitudinal_polar_phonon_meV": null}, "structure": {"cell": {"a": 5.401, "c": 20.465}, "sites": [["K", "6c", 0, 0, 0.2025], ["Pb", "3a", 0, 0, 0], ["Be", "6c", 0, 0, 0.403], ["F", "6c", 0, 0, 0.3279], ["F", "18h", 0.1566, 0.8434, 0.5717]], "relaxed_in": "r²SCAN", "starting_structure": "a measured one from the Crystallography Open Database"}, "ground_state": {"method": "r²SCAN", "program": "dft", "energy_above_hull_meV_per_atom": 0, "magnetic_order": "none"}, "notes_on_the_results": {"notes": ["A vibration at Γ is imaginary, at 47i cm⁻¹, so the crystal would distort. That vibration's kinetic energy is 62% F and 34% Pb. The model can't be solved with that vibration. ε∞, which doesn't depend on the vibrations, is 2.30."]}, "run_times": {"this_property": ["r²SCAN DFPT Γ-point phonons, permittivity and Born charges with their ground state (13 atoms, 108 k-points, further k-points of its own for the field's response): 31 s on 16 vCPUs (Intel Xeon).", "r²SCAN single point with band energies, 2 runs (13 atoms, 108 k-points): 8 s (bands at 196 k-points) and 22 s (bands at 98 k-points) on 16 vCPUs (Intel Xeon).", "Together these used 16 vCPU-minutes."]}}